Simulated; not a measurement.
{"formula": "ScZrCo", "space_group": "Cm", "property": "altermagnetism and spin splitting", "method": {"name": "r²SCAN", "program": "dft", "known_error": "Its classing of a given order agreed with a second analysis for all 137 antiferromagnets in our tests, so it is as sure as the calculated order and structure."}, "notes": ["The remaining notes are on the crystal's structure and ground state.", "r²SCAN puts the magnetic metals Cr, Fe and Co too low in energy beside many of their compounds, so one that has been made can seem unstable, most of all where that element is among its competing phases.", "r²SCAN can give a metal moments that are too large, or that the real one lacks, and can choose the wrong order."], "structure": {"cell": {"a": 11.318, "b": 3.283, "c": 7.362, "beta": 123.71}, "sites": [["Sc", "2a", 0, 0, 0], ["Sc", "2a", 0.4344, 0, 0.321], ["Zr", "2a", 0.1839, 0, 0.7759], ["Zr", "2a", 0.7561, 0, 0.4585], ["Co", "2a", 0.4642, 0, 0.6974], ["Co", "2a", 0.7202, 0, 0.0795]], "relaxed_in": "r²SCAN", "starting_structure": "a calculated one from the Alexandria database"}, "values": {"is_altermagnet": false, "largest_spin_moment_within_a_sphere_μB": 0.98}, "ground_state": {"method": "r²SCAN", "program": "dft", "energy_above_hull_meV_per_atom": 78, "magnetic_order": "antiferromagnetic"}, "notes_on_the_results": {"notes": ["In the calculated order, spins are opposed in all of the Co1–Co2 pairs at 2.69 Å and in none of the Co1–Co1 pairs at 3.28 Å. An element's sites are numbered as they come in the structure. The real crystal's pattern can be another.", "It isn't an altermagnet, since a translation takes one spin's atoms to the other's, which makes the two spins' bands the same at every k-point. None of the orders that were searched is one.", "The remaining notes are on the crystal's structure and ground state.", "Another structure of this formula, one from our own calculations in space group Pnma, lies 22 meV per atom below the crystal."]}}